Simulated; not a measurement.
{"formula": "CsKMo3O10", "space_group": "P-1", "property": "band gap", "method": {"name": "HSE06, without phonons or spin–orbit coupling, but for the values that name the coupling", "program": "dft"}, "notes": ["HSE06's band edges were sought on its k-mesh, at points where the ground state's bands lie at or near their edges, and where its own levels pointed to a narrower gap. So a place that symmetry doesn't fix is usually taken from those bands, and is only rough.", "Coordinates of k are in the reciprocal axes of the conventional cell."], "structure": {"cell": {"a": 8.251, "b": 8.356, "c": 8.532, "alpha": 64.23, "beta": 86.19, "gamma": 74.15}, "sites": [["Cs", "2i", 0.1895, 0.2676, 0.4143], ["K", "2i", 0.3443, 0.526, 0.7756], ["Mo", "2i", 0.0509, 0.1988, 0.9623], ["Mo", "2i", 0.2723, 0.8342, 0.3072], ["Mo", "2i", 0.4656, 0.9317, 0.8574], ["O", "2i", 0.0857, 0.3769, 0.774], ["O", "2i", 0.0954, 0.8981, 0.1299], ["O", "2i", 0.0997, 0.6933, 0.9421], ["O", "2i", 0.1491, 0.8517, 0.4715], ["O", "2i", 0.2389, 0.1246, 0.1115], ["O", "2i", 0.2506, 0.0317, 0.814], ["O", "2i", 0.3442, 0.6, 0.372], ["O", "2i", 0.4536, 0.9065, 0.3594], ["O", "2i", 0.4805, 0.843, 0.0964], ["O", "2i", 0.491, 0.269, 0.1692]], "relaxed_in": "r²SCAN", "starting_structure": "a measured one from the Crystallography Open Database"}, "values": {"band_gap_eV": 4.78, "gap_type": "indirect", "valence_top_at": "zone-boundary point k = (0, 0, 0.5)", "conduction_bottom_at": "near k = (0.33, −0.27, 0)", "least_direct_gap_eV": 4.83, "least_direct_gap_at": "Γ", "band_gap_with_spin_orbit_eV": 4.77}, "ground_state": {"method": "r²SCAN", "program": "dft", "energy_above_hull_meV_per_atom": 0, "band_gap_eV": 3.71, "magnetic_order": "none"}, "notes_on_the_results": {"notes": ["The gap with spin–orbit coupling is HSE06's, less the 0.01 eV that the coupling takes from the gap in r²SCAN on this structure."], "on_the_method": {"known_error": "In our tests on 35 oxides of early transition metals to which it gave over 4 eV, HSE06's gap was always wider than the measured one, mostly an edge of absorption, by 1.0 eV on average."}}, "run_times": {"this_property": ["HSE06 single point with band energies (30 atoms, 12 k-points, bands at 8 k-points): 34 s on 16 vCPUs (AMD EPYC).", "r²SCAN+SOC single point with band energies (30 atoms, 3×3×3 k-mesh, with a search for the band edges over many further k-points): 35 s on 16 vCPUs (AMD EPYC).", "Together these used 18 vCPU-minutes.", "Of these, the runs added for a study of the band edges with spin–orbit coupling (methods run: r²SCAN+SOC) used 9.3 vCPU-minutes.", "A calculation may also rest on runs that weren't added for it."]}}